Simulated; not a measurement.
{"formula": "Ag2InGaTe4", "space_group": "I-4", "property": "point defect", "of": {"defect": "Ag vacancy", "site": ["Ag", "2a", 0, 0, 0]}, "method": {"name": "HSE06 supercell at one k-point, with the atoms held where r²SCAN+rVV10 left them after a search in PBEsol, and corrected for its size", "program": "VASP 6.6.1, with our DFT code for the band gap and the permittivities, and pydefect 0.10.1 for the correction", "known_error": "This sort of defect wasn't checked systematically, but donors' levels deeper than 0.1 eV were 0.3 eV from measured ones on average, and anion vacancies' 0.5 eV."}, "notes": ["Charges from +1 to −1 were calculated, in a supercell of 48 atoms whose images lie 11.9 Å apart. There, at one mean-value k-point, away from Γ, VASP relaxed seven defect structures with PBEsol, and then, with r²SCAN+rVV10, the best at each charge that the defect held. A relaxation stops, often at its first step in the second functional, once it is predicted to gain under 4 meV more in the first or 8 meV in the second, and that gain is counted. One that runs out of steps may have up to 50 meV left. The size correction (after Kumagai and Oba) uses a static permittivity of 11.9 to 12.5 by axis. Of two sites it is on the one that is lowest at a charge of −1, by 0.00 eV in PBEsol. Its other charges were started only there, and on another site its levels may differ.", "A shallow level's depth isn't the hybrid's own, since the model takes its mass and permittivity from the study in r²SCAN.", "The remaining notes are on the crystal's structure and ground state.", "r²SCAN+rVV10 puts Cu's and Ag's filled d levels too high, so such a compound's gap is typically 0.6 to 1.1 eV too narrow, and can close.", "With spin–orbit coupling a gap in r²SCAN+rVV10 is usually too narrow, so it needn't be nearer the real one than the gap without."], "caution": "Some of these results are doubtful; see the notes after them.", "structure": {"cell": {"a": 6.398, "c": 12.418}, "sites": [["Ag", "2a", 0, 0, 0], ["Ag", "2c", 0, 0.5, 0.25], ["In", "2b", 0, 0, 0.5], ["Ga", "2d", 0, 0.5, 0.75], ["Te", "8g", 0.2373, 0.2573, 0.8697]], "relaxed_in": "r²SCAN+rVV10", "starting_structure": "a calculated one from the Materials Project"}, "values": {"host_band_gap_eV": 1.13, "stable_charges": [0, -1], "transition_levels": [{"charges": "0/-1", "above_valence_band_eV": 0.04, "below_conduction_band_eV": 1.09, "kind": "shallow acceptor"}]}, "ground_state": {"method": "r²SCAN+rVV10", "program": "our DFT code", "energy_above_hull_meV_per_atom": 2, "magnetic_order": "none"}, "notes_on_the_results": {"notes": ["VASP then ran HSE06 on two of the defect's structures and on the perfect cell, with the atoms held. Those are the states that were stable in r²SCAN or might become so, and the hybrid hasn't tested any other charge. The valence-band top is the perfect cell's highest level, moved by r²SCAN's step from its k-point to the true top, and the gap of 1.1 eV is HSE06's by our DFT code. These values leave out spin–orbit coupling, which narrows the ground state's gap by 0.19 eV.", "As the Fermi level rises through the gap, the defect's charge goes from 0 to −1. (0/−1) is shallow: no deeper state of its hole was found, and a hydrogen-like model with a calculated band mass of 0.44 free-electron masses binds it by roughly 0.041 eV. No positive state was found to be stable in the gap.", "Counting from the valence-band top, the study from r²SCAN+rVV10's energies, in the same gap, has (0/−1) shallow, about 0.041 eV from the valence-band top by a hydrogen-like model.", "At a charge of −1, its 4 nearest Te (at first 2.76 Å away) move about 0.25 Å inwards.", "In HSE06 some of the charge is in a band at a charge of 0, so that state is left out.", "These further numbers aren't settled. A state at a charge of 0 isn't counted, since some of the charge is in a band. If it is counted, then by HSE06's own states, at 0 and −1, (0/−1) lies 0.04 eV inside the valence band. The energy of so spread a hole depends on the cell. At its one k-point, the perfect crystal's highest filled level lies 0.22 eV below the valence-band top, and the hole gains up to 0.09 eV by exchange with itself."]}, "run_times": {"this_property": ["Our DFT code, r²SCAN single point, 2 runs (8 atoms): 10 s (36 k-points) and 18 s (144 k-points) on 4 vCPUs (AMD EPYC).", "Our DFT code, r²SCAN single point with band energies, 3 runs (8 atoms): from 9 s (75 k-points, bands at 4 k-points) to 27 s (5×5×5 k-mesh, bands at 80 k-points) on 4 vCPUs (AMD EPYC), summing to 49 s.", "Our DFT code, HSE06 single point, 2 runs (8 atoms, 75 k-points): 35 to 38 s each on 16 vCPUs (AMD EPYC).", "Our DFT code, r²SCAN DFPT Γ-point phonons, permittivity and Born charges with their ground state (8 atoms, 144 k-points, further k-points of its own for the field's response): 1.9 min on 16 vCPUs (AMD EPYC).", "pydefect, finite-size charge corrections, 7 runs: 2 to 4 s each on 4 vCPUs (AMD EPYC), summing to 18 s.", "Its runs, timed or not, include those on the perfect crystal, and the semilocal search for the defect's structures."]}}